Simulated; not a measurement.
{"formula": "Ca4Au3Ge", "space_group": "I4/mmm", "property": "relaxed structure and formation energy", "method": {"name": "r²SCAN", "program": "dft", "known_error": "On alloys and other crystals with few anions or none in our tests, it missed measured formation enthalpies by 0.05 eV per atom and volumes by 1.5% on average. Its competing phases and elements may have used any of our builds. Put on one zero, their energies agreed within 0.13 meV per atom in nine of ten, but about one magnetic run in fifty ended in another state."}, "notes": ["A learned potential took the relaxation's first steps, and DFT finished it. No distortion of lower symmetry was looked for, except any that an order of spins or orbitals brings, so the crystal may be unstable against one.", "The values with spin–orbit coupling rest on a further run, with no atom moved. All the others leave it out.", "The hull is built from a list of measured and predicted phases of these elements, in the same method. Most of those were relaxed by a learned potential and then loosely by DFT, which in a few left the potential's cell as it was.", "In our tests the cohesive energies of 22 transition metals missed by 0.4 eV per atom on average, and a compound carries its elements' errors in proportion.", "The states at the Fermi level are averaged over about 0.1 eV.", "A label such as Au1 counts that element's sites, in the structure's order.", "The formation energy is relative to fcc Ca, fcc Au and diamond Ge.", "Our list of phases has no other structure of this formula, so none was compared."], "values": {"formation_energy_eV_per_atom": -0.779, "energy_above_hull_meV_per_atom": 50, "cohesive_energy_eV_per_atom": 3.59, "band_gap_eV": 0.0, "states_at_fermi_level_per_eV_per_atom": 0.43, "unenhanced_sommerfeld_coefficient_mJ_per_K2_per_mol_of_atoms": 1.02, "density_g_per_cm3": 7.25, "volume_Å3_per_atom": 23.57, "magnetic_order": "none", "formation_energy_with_spin_orbit_eV_per_atom": -0.775, "band_gap_with_spin_orbit_eV": 0.0, "states_at_fermi_level_with_spin_orbit_per_eV_per_atom": 0.44, "dimensions_of_bonding": 3, "is_polar": false, "nearest_neighbours_Å": {"Ca–Au": 3.11, "Ca–Ge": 3.11}, "neighbours": {"Ca": "6 Au (2 at 3.11, 2 at 3.14 and 2 at 3.15 Å), 2 Ge at 3.11 Å and 6 Ca (1 at 3.49, 1 at 3.62 and 4 at 3.64 Å)", "Au1": "8 Ca at 3.11 Å and 2 Au at 3.56 Å", "Au2": "8 Ca (4 at 3.14 and 4 at 3.15 Å), 1 Ge at 3.55 Å and 5 Au (1 at 3.56 and 4 at 3.64 Å)", "Ge": "8 Ca at 3.11 Å"}, "lowest_mixture_of_other_formulas": [{"formula": "CaAu", "space_group": "P2_1/m", "share_of_atoms": 0.75, "formation_energy_eV_per_atom": -0.853, "structure_is_by_analogy": true}, {"formula": "CaGe", "space_group": "Cmcm", "share_of_atoms": 0.25, "formation_energy_eV_per_atom": -0.757, "structure_is_from": "the Materials Project"}], "energy_above_that_mixture_meV_per_atom": 50}, "structure": {"cell": {"a": 5.149, "c": 14.224}, "sites": [["Ca", "8g", 0, 0.5, 0.1228], ["Au", "2a", 0, 0, 0], ["Au", "4e", 0, 0, 0.2504], ["Ge", "2b", 0, 0, 0.5]], "relaxed_in": "r²SCAN", "before_relaxation": {"source": "a calculated one from the Alexandria database", "space_group": "I4/mmm", "cell": {"a": 5.187, "c": 14.384}, "sites": [["Ca", "8g", 0, 0.5, 0.1229], ["Au", "2a", 0, 0, 0], ["Au", "4e", 0, 0, 0.2506], ["Ge", "2b", 0, 0, 0.5]]}}, "notes_on_the_results": {"notes": ["The relaxed crystal is itself among the listed phases, one from Alexandria.", "No lower state came from starting with parallel spins."]}, "run_times": {"relaxation_and_ground_state": ["The learned potential PET-MAD, first guess at the structure, which DFT may not use (8 atoms): 10 s on 4 vCPUs (AMD EPYC).", "r²SCAN single point, 5 runs (8 atoms): from 8 s (200 k-points, light settings) to 15 s (512 k-points) on 4 vCPUs (AMD EPYC), summing to 61 s.", "r²SCAN relaxation (8 atoms, 200 k-points, 5 steps): 19 s on 4 vCPUs (AMD EPYC).", "r²SCAN relaxation (8 atoms, 512 k-points, 4 steps): 11 s on 16 vCPUs (AMD EPYC).", "r²SCAN single point with band energies (8 atoms, 243 k-points, bands at 128 k-points): 17 s on 4 vCPUs (AMD EPYC).", "r²SCAN single point with density of states (8 atoms, 147 k-points, 1,176-point k-mesh for the density of states): 21 s on 4 vCPUs (AMD EPYC).", "r²SCAN+SOC single point with density of states (8 atoms, 147 k-points, 1,176-point k-mesh for the density of states): 25 s on 16 vCPUs (AMD EPYC).", "Together these used 18 vCPU-minutes."]}}